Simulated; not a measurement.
{"property": "capture of carriers at a defect's level", "host": "α-quartz SiO₂", "formula": "SiO2", "space_group": "P3_221", "defect": "Ge on a site of Si next to an interstitial Cu", "symbol": "Ge_Si–Cu_i", "level": "(0/-1)", "method": "Every value is calculated by DFT, and not measured, in our plane-wave PAW DFT code. Each is under its method's name: the screened hybrid HSE06; DD-r²SCAN, which is r²SCAN with a share of 1/ε∞ = 0.417 of unscreened exact exchange; the middle-range hybrid HISS; or plain r²SCAN, whose gap is too narrow. The cell has 144 sites, on r²SCAN's lattice, with one mean-value k-point and smooth cutoffs centred on 510 eV (HSE06 and HISS) and 540 eV (DD-r²SCAN and r²SCAN). Each charge's start came from a search of many sites, shapes and spins in r²SCAN and HSE06, on an earlier build. HSE06 relaxed those starts. To find two states that a downhill path joins, one charge's structure is then given the other charge and relaxed. Each method relaxed both states at those spins, and followed each along the line through the minima, with closed shells kept unpolarised. Lower electronic states were searched for at both minima's structures, and not at the other points. The points take a looser SCF tolerance than the default, which moved a test's energy by under 0.2 meV. Where the carrier leaves its orbital on the defect, the difference of the two curves is extended as a straight line. Levels have Kumagai and Oba's correction (Phys. Rev. B 89, 195205), and count from that method's own band edges. The ions beyond the cell are added, as a second vibration that a point charge displaces, to the relaxation energies, Huang–Rhys factors, light, barriers and cross-sections. Cross-sections follow Alkauskas, Yan and Van de Walle (Phys. Rev. B 90, 075202), on each method's anharmonic curves. All take HSE06's electron–phonon coupling with the bands within 26 meV of the edge, uncorrected for the cell's charge, and a point charge's Sommerfeld factor at HSE06's harmonic mean mass. That analysis is by our own code. There is no spin–orbit coupling, dispersion term, vibrational entropy or narrowing of the gap by vibrations.", "lab_check": {"result": "This kind missed most of the marks that were set before it was compared with measurements. Only its levels passed. The figures are HSE06's, mostly for Si, Ge and GaN, and no gate oxide or silicon nitride was checked.", "levels": "Passed in HSE06 and DD-r²SCAN, and missed in the other two. 55 of 57 were found, and missed by 0.13 eV on average (10% of the gap), and by up to 0.67. DD-r²SCAN's missed by 0.13, HISS's by 0.18 and r²SCAN's by 0.28. Differences within a host missed by 0.14 eV, which is 90% of their mean size, though those over 0.2 eV had the right sign in 93% of pairs. The only three in oxides (Ga₂O₃ and ZnO) were all about 0.4 eV too shallow (34 to 71% of their depth). HSE06's gaps of GaN and AlN are 8% too narrow, and the other hybrids' 5 to 16% too wide. Oxides' gaps may be further off.", "relaxation_energies": "Missed. 20 were too large by 0.17 eV on average (53% of the measured mean), as an offset and not a factor, and the other hybrids' were larger still. In GaN about 0.07 eV of that comes from how the measured ones are defined. Changes within a host were good to 28%, and those over 0.1 eV had the right sign in 96% of pairs. Ten phonon energies were 37% too low, largely as they leave out the ions beyond the cell.", "light": "Missed. All 16 energies were too low, by 0.45 eV on average (17%; DD-r²SCAN's missed by 12% and HISS's by 11%) and by up to 1.3 in ZnO, though changes over 0.2 eV within a host all had the right sign. Ten widths in GaN were within 11% on average, but their order was unreliable.", "cross_sections": "Missed badly. 30 of 44 got a value. The 16 that release under three times their relaxation energy were off by a median factor of 10, and by up to 10⁵. The other 14 were off by a median factor of about 6,000, and by up to 10¹⁰ or more, nearly all too low, as were all 7 at attractive centres.", "barriers": "Missed. The cross-sections' own had a value for only 11, which missed by 0.02 eV on average, or as much as their size. Of the 16 classical barriers on the curves, 8 were under 0.1 eV, and the rest were 0.12 to 2.3 eV. So a high barrier or a small cross-section here doesn't show that the real capture is slow."}, "known_error": "A random sample, of 69 levels of 25 defects, was repeated in HSE06 in a cell about twice as large, at one k-point. In gaps over 2 eV the levels moved by 0.3% of the gap on average, the relaxation energies by 1.5% of their mean and the barriers by 5% of theirs. In narrower gaps those were 1.3%, 7% and 27%, the last mostly in a few cases. Cross-sections typically moved under twofold, but at worst by over 10⁵ (in Ge). By the later, fuller set of those repeats, about one in nine distances between the minima, and one in seven Huang–Rhys factors, moved by 10% or more. Searching 26 crossings in all coordinates changed their barriers by about 20% of their mean, and lowered 5 by over 0.1 eV. In a small cell, VASP's HSE06 repeated 172 sums of the two relaxation energies to 0.3% of their mean in the wider gaps, and to 0.5% in the narrower. In one more it ended in another electronic state, and was 55% higher. A barrier that rests on an extended curve is rough. Searching 61 defects again, with three times the random moves, found a lower state at 7 of their 183 stable charges (4%).", "definitions": "Q is the mass-weighted distance along the straight line from the higher charge's minimum (x = 0) to the lower's (x = 1). A charge's relaxation energy is its energy at the other's structure above its own minimum. Its phonon energy is from the cell's curvature along Q about that minimum, and its Huang–Rhys factor counts the phonons in its relaxation. A barrier on the curves is the least classical energy at which the two states meet, with the carrier at its band's edge. Tunnelling or a crossing off the line can make a real activation energy far lower, and a repulsive centre's field adds to it. Marcus's is (released − λ)²/4λ, for the mean relaxation energy λ, where the two are within twofold. A capture is inverted if it releases more than the final charge's relaxation energy. Light's energies are vertical ones, between the level and that band's edge. They're given where they lie in the gap and both charges keep the carrier on the defect, and don't show that it glows. A width is at half height, for a Gaussian. It takes one vibration along the line for all those in the cell, and so is narrower than they would give wherever soft and stiff ones both take part. A cross-section is for direct capture by many phonons alone, into one final structure, and is the coefficient over √(3kT/m), with the density-of-states mass. It leaves out capture through excited or hydrogen-like states, other vibrations, Auger capture and light, so a real one can be far larger. The carrier is taken to be in its band, though many oxides trap holes by themselves. A host's atom between the sites, with an empty site beside it, has sometimes just swung aside by about 1 Å, with its bonds whole. A small v is a vacancy.", "notes_with_values_in_HSE06_unless_they_name_another_method": ["Some of these results are doubtful; see the notes after them."], "band_gap_eV": {"HSE06": 7.82, "DD-r²SCAN": 10.58, "HISS": 8.97, "r²SCAN": 6.61}, "level_above_valence_band_eV": {"HSE06": 4.82, "DD-r²SCAN": 6.59, "HISS": 5.5, "r²SCAN": 3.94}, "distance_between_the_minima_u½Å": {"HSE06": 14.47, "DD-r²SCAN": 14.83, "HISS": 14.59, "r²SCAN": 14.25}, "longest_move_of_an_atom_Å": {"HSE06": 2.23, "DD-r²SCAN": 2.23, "HISS": 2.21, "r²SCAN": 2.19}, "part_of_each_relaxation_energy_from_ions_beyond_the_cell_eV": 0.33, "states": [{"charge": 0, "net_spin_μB": 1, "structure_in_HSE06": "One Ge lies on a 4-fold site of Si, with 4 O at 1.76 to 2.10 Å and 1 Cu at 2.33 Å. One Cu lies between the sites, with 2 O at 1.93 to 1.98 Å and 1 Ge at 2.33 Å. Those two atoms are 2.33 Å apart.", "relaxation_energy_eV": {"HSE06": 2.12, "DD-r²SCAN": 1.91, "HISS": 2.13, "r²SCAN": 1.99}, "phonon_energy_meV": {"HSE06": 40, "DD-r²SCAN": 39, "HISS": 39, "r²SCAN": 39}, "Huang_Rhys_factor": {"HSE06": 48.0, "DD-r²SCAN": 43.0, "HISS": 48.0, "r²SCAN": 45.0}}, {"charge": -1, "net_spin_μB": 0, "structure_in_HSE06": "One O lies between the sites, with 2 Si at 1.63 Å. One Ge lies on a 4-fold site of Si, with 3 O at 1.79 to 1.81 Å and 1 Cu at 2.17 Å. One Cu lies between the sites, with 2 O at 1.85 to 2.33 Å, 1 Ge at 2.17 Å and 1 Si at 2.62 Å. One O lies between the sites, with 2 Si at 1.62 to 1.63 Å. A 2-fold site of O is empty, 1.28 Å from the O, 6.63 Å from the Ge and 5.01 Å from the Cu. A 2-fold site of O is empty, 3.86 Å from the O, 1.67 Å from the Ge and 1.13 Å from the Cu. The two empty sites are 4.97 Å apart. Of the host's other atoms, these have drawn apart: Si–O from 1.62 to 2.58 Å.", "relaxation_energy_eV": {"HSE06": 2.0, "DD-r²SCAN": 2.3, "HISS": 2.25, "r²SCAN": 1.91}, "phonon_energy_meV": {"HSE06": 46, "DD-r²SCAN": 45, "HISS": 45, "r²SCAN": 45}, "Huang_Rhys_factor": {"HSE06": 39.0, "DD-r²SCAN": 46.0, "HISS": 45.0, "r²SCAN": 38.0}}], "electron_capture": {"reaction": "Ge_Si–Cu_i(0) + e⁻ → Ge_Si–Cu_i(-1)", "centre": "neutral", "energy_released_eV": {"HSE06": 3.01, "DD-r²SCAN": 3.99, "HISS": 3.48, "r²SCAN": 2.67}, "barrier_on_the_curves_eV": {"HSE06": "not found, as the level stops moving", "DD-r²SCAN": "not found, as the level stops moving", "HISS": "not found, as the level stops moving", "r²SCAN": "not found, as the level stops moving"}, "Marcus's_barrier_eV": {"HSE06": 0.11, "DD-r²SCAN": 0.42, "HISS": 0.19, "r²SCAN": 0.07}, "emitted_light_eV": {"HSE06": 1.01, "DD-r²SCAN": 1.69, "HISS": 1.23, "r²SCAN": 0.76}, "absorbed_light_that_frees_the_carrier_eV": {"HSE06": 5.12, "DD-r²SCAN": 5.9, "HISS": 5.61, "r²SCAN": 4.66}, "no_cross_section": "The curves give none."}, "hole_capture": {"reaction": "Ge_Si–Cu_i(-1) + h⁺ → Ge_Si–Cu_i(0)", "centre": "attractive", "energy_released_eV": {"HSE06": 4.82, "DD-r²SCAN": 6.59, "HISS": 5.5, "r²SCAN": 3.94}, "barrier_rests_on_an_extended_curve_in": "DD-r²SCAN", "barrier_on_the_curves_eV": {"HSE06": "not found, as too few points count", "DD-r²SCAN": "over 2.5", "HISS": "not found, as too few points count"}, "Marcus's_barrier_eV": {"HSE06": 0.92, "DD-r²SCAN": 2.39, "HISS": 1.25, "r²SCAN": 0.51}, "emitted_light_eV": {"HSE06": 2.7, "DD-r²SCAN": 4.68, "HISS": 3.37, "r²SCAN": 1.95}, "its_width_at_0_K_eV": {"HSE06": 0.51, "DD-r²SCAN": 0.52, "HISS": 0.51, "r²SCAN": 0.51}, "absorbed_light_that_frees_the_carrier_eV": {"HSE06": 6.82, "DD-r²SCAN": 8.89, "HISS": 7.75, "r²SCAN": 5.85}, "doubts_on_the_cross_section": "In r²SCAN the curves cross close to the minimum at which the coupling was taken, where a coupling that is linear in the move vanishes, so the cross-section may be off tenfold or more, mostly by being too small. An attractive centre often captures much faster through its hydrogen-like states.", "direct_multiphonon_cross_section_at_300_K_cm²": {"DD-r²SCAN": "under 1e-24", "r²SCAN": 2e-23}, "in_HSE06": {"coupling_eV_per_u½Å": 0.0092, "coupling_taken_at": "Ge_Si–Cu_i(-1)", "Sommerfeld_factor_at_300_K": 63.0}}, "agreement_between_methods": {"the_level_lies": {"in the gap's upper half": "HSE06, DD-r²SCAN, HISS and r²SCAN"}, "the_electron's_capture_is": {"inverted": "HSE06, DD-r²SCAN, HISS and r²SCAN"}, "the_hole's_capture_is": {"inverted": "HSE06, DD-r²SCAN, HISS and r²SCAN"}, "range_of_λ_among_the_hybrids_as_percent_of_its_mean": 6}, "atoms_in_HSE06": {"orbital_that_takes_the_carrier": "By Löwdin's projections at x = 0.5 and one k-point, which can make like atoms differ, it has 45% on Cu1 (mostly d), 22% on Ge1 (mostly s) and 17% on O4 (mostly p), and 0% on the half of the atoms that is furthest from the defect.", "bonds_and_near_distances_that_change_most_Å_from_0_to_-1": ["O4–Ge1 2.098 → 3.810", "O5–Cu1 1.979 → 2.335", "Si1–Cu1 2.782 → 2.620", "Ge1–Cu1 2.325 → 2.171", "O4–Cu1 1.932 → 1.847", "Si2–O5 1.661 → 1.620"], "columns": "atom | place at x = 0, in Å from the defect's middle | move to x = 1, in Å | moments at x = 0 and 1, in μB | Bader charges likewise", "nearest_atoms": ["Ge1 | 0.47 0.93 -0.51 | 0.11 0.00 0.03 | 0.25 0.00 | 2.04 1.69", "Cu1 | -0.47 -0.93 0.51 | -0.02 0.39 0.18 | 0.29 0.00 | 0.61 0.36", "O1 | -0.18 2.50 -0.96 | 0.15 0.03 -0.02 | 0.02 0.00 | -1.51 -1.53", "O2 | 2.03 1.40 0.19 | 0.21 0.01 -0.14 | 0.04 0.00 | -1.51 -1.53", "O3 | 0.86 0.26 -2.14 | -0.01 -0.04 0.01 | 0.11 0.00 | -1.51 -1.54", "O4 | -0.58 0.82 1.30 | -1.47 -1.64 0.33 | 0.18 0.00 | -1.45 -1.54", "O5 | -0.63 -2.90 0.34 | 0.09 0.05 -0.05 | 0.02 0.00 | -1.64 -1.67", "Si1 | -2.15 1.01 1.57 | -0.42 -0.34 0.14 | 0.01 0.00 | 3.33 3.31", "O6 | -2.75 -0.42 2.04 | -1.04 0.86 0.72 | 0.00 0.00 | -1.69 -1.68", "Si2 | 0.49 -3.48 1.42 | 0.03 0.04 -0.06 | 0.00 0.00 | 3.34 3.35", "O7 | -4.50 -0.12 3.96 | -0.31 -0.39 0.73 | 0.00 0.00 | -1.68 -1.66"]}, "curves_in_HSE06": {"columns": "x | Q in u½Å | the cell's energy in eV above its own minimum, of Ge_Si–Cu_i(0) | of Ge_Si–Cu_i(-1). Brackets mark a point that the curve leaves out, as one charge's electrons are changing their state there or before it, and a dash one that wasn't obtained.", "points": ["-0.26 | -3.74 | 2.591 | 4.022", "-0.19 | -2.72 | 1.393 | 2.934", "-0.12 | -1.76 | 0.595 | 2.213", "-0.06 | -0.84 | 0.136 | 1.798", "0.00 | 0.00 | 0.000 | 1.668", "0.10 | 1.45 | 0.415 | 2.022", "0.20 | 2.89 | 1.642 | 3.136", "0.30 | 4.34 | 3.476 | 4.850", "0.40 | 5.79 | 5.323 | 6.568", "0.50 | 7.23 | 6.308 | 7.351", "0.60 | 8.68 | 5.884 | 6.570", "0.70 | 10.13 | 4.376 | 4.526", "0.80 | 11.57 | 2.726 | 2.219", "0.90 | 13.02 | 1.757 | 0.569", "1.00 | 14.47 | 1.785 | 0.000", "1.05 | 15.18 | 2.142 | 0.135", "1.10 | 15.98 | 2.782 | 0.590", "1.16 | 16.82 | (3.730) | 1.389", "1.23 | 17.73 | (5.056) | 2.588"]}, "host_crystal": {"primitive_cell_Å": ["4.9192 0.0000 0.0000", "-2.4596 4.2602 0.0000", "0.0000 0.0000 5.4160"], "supercell_matrix": [[-2, 1, 0], [-2, -3, 0], [2, 1, 2]], "nearest_image_Å": 13, "means_over_directions_in_r²SCAN": {"optical_permittivity": 2.4, "static_permittivity": 4.5, "mean_longitudinal_optical_phonon_meV": 124}, "masses_of_one_band_and_valley_in_HSE06": {"electron": {"density_of_states": 0.49, "harmonic_mean": 0.49}, "hole": {"density_of_states": 4.2, "harmonic_mean": 3.0}}}, "notes_on_the_results": {"notes_with_values_in_HSE06_unless_they_name_another_method": ["Ge_Si–Cu_i(0) is never the lowest charge (a negative U), by at least 0.62 eV: +1 and -1 are equal at 4.93 eV from the valence band's edge.", "This Ge_Si–Cu_i(-1) lies 0.50 eV above the lowest that was found at that charge, and so is metastable. The level between the two charges' lowest states is at 4.31 eV from the valence band's edge.", "In HSE06, DD-r²SCAN, HISS and r²SCAN the level stops moving along the line before it reaches the conduction band. An excited state, which an extended curve may follow, or other motions could still take it there, so this doesn't show that electrons are captured slowly.", "In HSE06, DD-r²SCAN, HISS and r²SCAN a curve has a hump between the minima, so the straight line is a poor path, and its barriers, phonon energies and cross-sections may be far off.", "A level that involves a strongly relaxed state can depend on the cell. "]}, "run_times": ["HSE06 relaxation and search for lower electronic states in our DFT code, 4 runs (145 atoms): 20 to 40 s each on one H100.", "HSE06 in our DFT code: both charges' relaxations, the points of both curves, and the searches for lower electronic states (145 atoms): 171 s on one H100.", "HSE06 relaxation of the perfect supercell, and band edges in the primitive cell, in our DFT code (144 atoms): 15 s on one H200.", "HSE06 electron–phonon couplings with the band edges in our DFT code (145 atoms): 116 s on one H100.", "DD-r²SCAN in our DFT code: both charges' relaxations, the points of both curves, and the searches for lower electronic states (145 atoms): 291 s on one H100.", "DD-r²SCAN relaxation of the perfect supercell, and band edges in the primitive cell, in our DFT code (144 atoms): 14 s on one H200.", "HISS in our DFT code: both charges' relaxations, the points of both curves, and the searches for lower electronic states (145 atoms): 248 s on one H100.", "HISS relaxation of the perfect supercell, and band edges in the primitive cell, in our DFT code (144 atoms): 24 s on one H200.", "r²SCAN in our DFT code: both charges' relaxations, the points of both curves, and the searches for lower electronic states (145 atoms): 716 s on 32 vCPUs (Intel Xeon 6975P-C).", "r²SCAN relaxation of the perfect supercell, and band edges in the primitive cell, in our DFT code (144 atoms): 10 s on 32 vCPUs (AMD EPYC)."]}